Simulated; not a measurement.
{"film": "amorphous In–Ga oxide (In:Ga = 1:5)", "defect": "one added H", "series": "Added H atoms in amorphous In–Ga oxide (In:Ga = 1:5), from site to site", "method": "Plane-wave PAW DFT in our DFT code, at the one k-point (¼, ¼, ¼) and at the film's own fixed lattice. r²SCAN found the structures, with the middle of a smooth cutoff at 330 eV in the searches and then at 540 eV. HSE06, DD-PBE0 and HISS are single points at those structures, at 510 eV. DD-PBE0 has 1/ε∞ = 0.298 of exact exchange, by the film's calculated ε∞, and HISS is a double range-separated hybrid. An even number of electrons was relaxed without spin, and then tested for a lower magnetic state in r²SCAN, but in the hybrids only at saddles with a narrow gap. \"HSE06, relaxed\" is no single point, but has each structure converged again in HSE06. At each charge DFT relaxed starting structures about the site, and for a full shell that stayed there a learned potential proposed more. The lowest form at the site was taken, which needn't be the lowest in the cell. Where hops were searched, it then settled, step by step, into any lower minimum that it reaches with its electrons kept, either over less than 0.2 eV or, if that minimum is no hop away, by a way no higher than its lowest hop. Values are for the settled form unless they say otherwise. H was searched throughout one sphere, of radius 3.5 Å about an O, so its forms lie at different places. At +1 it's a hydroxyl. At −1 it was searched as H⁻ on metal, and separately as a hydroxyl beside two electrons that metals trap within 4.2 Å of the H, and a level takes the lower of those in each method unless it says otherwise. That second search mostly began by drawing two metals together as the O between them made way. It had no learned potential, hops or settling, so how fast its form arises is unknown, and charge 0 wasn't started from it. A formation energy has the Fermi level at the conduction edge, counts O from ½O₂ and H from ½H₂ at rest, and has Kumagai and Oba's correction for a charge's images. A level (q/q′) is the Fermi level at which those charges tie. Levels are counted from the same method's conduction edge in the perfect cell, with its atoms at rest, so a negative one is in the gap and a positive one in the band. That edge is at Γ, from a 2×2×2 mesh. Electrons that spread over more than a quarter of the atoms are the band's, and give no value. Atoms' shares and charges, lengths and harmonic wavenumbers are r²SCAN's. A free energy adds the ideal gas and three modes for each atom that comes or goes, and no other change in the film's vibrations or edges. To see whether the glass itself had relaxed, each full shell's form was undone, with any missing O put back in the best of up to 25 holes. A form one hop away wasn't, and may include such a gain. It's the end of one of the lowest few hops, and others may end lower. In, Ga and Zn count as bonded to O within 2.65, 2.35 and 2.5 Å, and to H within 2.45, 2.2 and 2.25. A bond to O is broken or made if it passes that by 0.15 Å on both sides. Coordinates are in Å from the O, the vacant site, the H or the middle of two H.", "film's_making": "The film is modelled by 8 cubic, periodic and stoichiometric cells of 180 atoms, with no surface and no hydrogen of their own. A learned potential cooled each from a melt, at 10 K/ps from 1,900 to 700 K, at no pressure. r²SCAN relaxed the cells to zero pressure, though a cube keeps a shear stress of about 1 GPa, and aged them: it put a vacancy (neutral, and +2) or a proton at each O, or a hydride beside each metal atom, relaxed, undid that and relaxed again, and kept any form that was over 0.04 eV lower with no O–O or metal–metal bond. A wider search can still find lower ones. A sputtered or ALD film isn't made so, and its structure may differ.", "known_errors": "At 34 sites r²SCAN's search was repeated with twice the effort and another seed. Of their 60 forms, 49 kept their energy within 0.05 eV. Seven came out lower, by up to 0.4 eV (about 30% of r²SCAN's gap), and four higher, by up to 0.75. Forms in five compositions were relaxed again in cells eight times as large, in r²SCAN at the lower cutoff and with no new search. Some bare vacancies then gave their electrons to the band, and fell by 0.4 to 1.5 eV (30% of r²SCAN's gap or more), so the small cell can hold forms that a film wouldn't. They were all three neutral ones whose filled level lay within 0.3 eV of the conduction edge, three of 13 from there to 0.7, and seven of nine at +1 within 0.6, but none of 13 deeper forms. With electrons kept at the defect, 39 levels moved by 0.05 eV (root mean square; 4% of that gap), and 81 formation energies by 0.06, but 20 others, in which more than five atoms move over 0.5 Å, by 0.18 (15%). At the same structures, 16 r²SCAN levels differed in VASP by 0.04 eV, and 40 formation energies by 0.07 (root mean squares; 3 and 5% of the gap). From each method's conduction edge, 29 levels lay on average 0.57 eV higher in r²SCAN than in the RPA with G₀W₀'s edge, and 0.40 higher in HSE06 (19 and 14% of G₀W₀'s gap). DD-PBE0's and HISS's differed from the RPA's by 2 and 5% of it (root mean squares), though their gaps are 17% wider. Those tests were made before the hydroxyl was searched at −1. With about twice the starts its energy stayed within 0.05 eV at 17 of 24 sites, fell at six, by up to 0.3 eV (about 25% of r²SCAN's gap), and rose at one, by 0.4. A site then also starts from the whole cell's other minima, which lowered about one in eight, by a median of 0.3 eV and up to 1.2. Others may be missed by as much. In cells eight times as large, 20 forms with two electrons trapped beside one H were relaxed again too. Five of the nine whose filled level lay over r²SCAN's conduction edge or within 0.3 eV of it gave them to the band, but none of 11 deeper ones. With their electrons kept, their levels moved by 0.05 eV (root mean square; 3% of r²SCAN's gap). With the hydroxyl, 13 r²SCAN levels differed in VASP by 0.02 eV (2% of the gap), and 11 lay on average 0.57 eV over the RPA's, HSE06's 0.36 over, DD-PBE0's 0.04 under and HISS's 0.06 over (19, 12, 1 and 2% of G₀W₀'s gap). The correction for images puts its whole charge at the H, which by a model of two point charges lowers its level by about 0.02 eV.", "lab_check": "We found no measured thermodynamic level or formation energy of this defect in an amorphous film, so those and their trends with composition are unchecked. r²SCAN and HSE06 make H a shallow donor in crystalline ZnO, In₂O₃ and β-Ga₂O₃, as H or muonium is observed to be, while DD-PBE0 and HISS put its (+1/−1) level 0.3 eV under β-Ga₂O₃'s conduction edge. In dense amorphous InGaZnO₄ each method makes the lowest H⁺ stabler than the lowest H⁻ up to the conduction edge, in all eight cells, and in HSE06 no neutral atom was stable at any of 58 sites, as measured carriers and muons imply. A hydroxyl beside two trapped electrons, which was searched after that check, is stabler than the cell's lowest H⁺ at the edge in one of them in DD-PBE0 and HISS, and in none in r²SCAN or HSE06. With no bar set, H⁻'s filled level there (at the 50 or so sites where it stood out from the valence band) was on average 27% shallower in HSE06 than a measured state that grows with H but may be OH's, and 3 to 6% deeper in HISS and DD-PBE0. Five of hydrogen's harmonic wavenumbers in crystalline ZnO and In₂O₃ were 5.3% from measured ones in r²SCAN (root mean square, with the stretches' anharmonicity taken out), which just misses our bar of 5%. HSE06's gap of amorphous InGaZnO₄ is 21% under measured ones, and DD-PBE0's and HISS's are 8 to 9% over.", "cell": {"atoms": "In12 Ga60 O108", "side_Å": 13.06, "film's_density_g/cm³": 5.5}, "site": "cell 3, site 95, an O that was chosen at random, apart from its cell's others", "cell's_gap_eV": {"r²SCAN": 2.07, "HSE06": 3.22, "DD-PBE0": 4.42, "HISS": 4.27, "HSE06, relaxed": 3.26}, "calculated_static_permittivity_in_the_correction": 11.8, "charges": [{"charge": "+1", "starting_structures": "56, of which 9 went to another place or bonding", "hydrogen_is": "a hydroxyl", "hydrogen": [{"nearest_O_Å": 0.971, "next_O_Å": 2.02, "between_those_O_Å": 2.95, "nearest_O's_metals": "Ga at 1.88 Å (5 O), Ga at 1.88 Å (4 O)", "Bader_charge_e": 0.63}], "from_the_chosen_site_Å": 3.49, "film's_change": {"furthest_move": "In by 1.69 Å", "move_over_0.5_Å": "1 In", "bonds_broken": "2 In–O and 1 Ga–O", "bonds_made": "2 In–O and 2 Ga–O"}, "atoms_within_3.5_Å_xyz": "H 0.00 0.00 0.00; O -0.51 0.70 0.43; O 0.44 -1.53 -1.24; Ga -0.94 2.05 -0.81; Ga -0.33 1.07 2.27; O 0.54 1.54 -2.08; Ga -0.61 -2.60 -0.11; O -0.04 -2.18 1.59; O 2.55 -0.59 0.82; Ga 2.28 -1.23 -0.92; O -2.30 -1.95 -0.36; O -1.87 1.43 -2.27; O 0.80 0.12 3.32; In 1.75 -1.61 2.54; O 2.95 0.18 -1.85", "H's_wavenumbers_cm⁻¹": [3626, 1016, 584], "formation_energy_eV": {"r²SCAN": -0.51, "HSE06": -0.3, "DD-PBE0": 0.16, "HISS": 0.07, "HSE06, relaxed": -0.26}, "of_which_the_images'_correction_in_r²SCAN_eV": 0.09, "to_add_for_a_free_energy_eV": {"for its H, against 0.05 bar of H₂": {"250 °C": 0.56}}}, {"charge": "0", "searched_without": "any start from the hydroxyl beside trapped electrons, which with one electron may be a form too, and the lowest", "starting_structures": "2, of which 1 trapped their charge elsewhere in the film and 1 gave electrons to the conduction band", "no_form": "r²SCAN found none here, and the hybrids weren't tried."}, {"charge": "−1", "searched_as": "H⁻ on metal", "starting_structures": "45, of which 7 went to another place or bonding and 3 gave electrons to the conduction band", "hydrogen_is": "H on metal", "hydrogen": [{"nearest_O_Å": 2.556, "its_metals": "Ga at 1.54 Å (3 O)", "Bader_charge_e": -0.37}], "from_the_chosen_site_Å": 2.65, "film's_change": {"furthest_move": "Ga by 1.06 Å", "move_over_0.5_Å": "2 Ga and 1 O", "bonds_broken": "2 Ga–O", "bonds_made": "1 Ga–O"}, "atoms_within_3.5_Å_xyz": "H 0.00 0.00 0.00; Ga -1.46 -0.19 -0.46; O 2.08 -1.48 0.17; O -2.31 -0.27 1.23; O -0.19 2.11 -1.59; O 1.06 -0.47 -2.39; O -1.52 -1.44 -1.90; O -1.17 2.23 1.48; Ga 2.59 -0.64 -1.37; Ga 0.84 -2.91 0.17; O -0.91 -2.81 0.77; O -2.63 0.86 -1.56; Ga 0.23 1.04 -3.07; Ga -1.72 -1.84 2.07; O 1.89 2.75 0.40; In 0.76 2.69 2.10; O 0.95 0.89 3.24", "H's_wavenumbers_cm⁻¹": [2008, 762, 631], "highest_filled_Kohn–Sham_level_with_over_8%_on_H,_where_near_or_over_the_valence_edge_eV": {"r²SCAN": -1.9, "HSE06": -2.89, "DD-PBE0": -4.04, "HISS": -3.8, "HSE06, relaxed": -2.87}, "formation_energy_eV": {"r²SCAN": 0.97, "HSE06": 0.84, "DD-PBE0": 0.35, "HISS": 0.49, "HSE06, relaxed": 0.8}, "of_which_the_images'_correction_in_r²SCAN_eV": 0.13, "to_add_for_a_free_energy_eV": {"for its H, against 0.05 bar of H₂": {"100 °C": 0.33}}}, {"charge": "−1", "searched_as": "a hydroxyl beside two trapped electrons", "starting_structures": "91, of which 28 went to another place or bonding, 10 gave electrons to the conduction band and 4 trapped their charge elsewhere in the film", "hydrogen_is": "a hydroxyl", "hydrogen": [{"nearest_O_Å": 0.983, "next_O_Å": 1.76, "between_those_O_Å": 2.74, "nearest_O's_metals": "Ga at 1.83 Å (4 O)", "Bader_charge_e": 0.59}], "trapped_electrons": {"of_the_highest_filled_level": "Ga with 3 O has 24% (and gains 0.68 e), Ga with 3 O has 19% (and gains 0.53 e)", "closest_of_those_metals": "Ga–Ga at 2.41 Å, against 3.23 in the perfect film"}, "from_the_chosen_site_Å": 2.57, "film's_change": {"furthest_move": "O by 1.86 Å", "move_over_0.5_Å": "7 O and 4 Ga", "bonds_broken": "1 In–O and 6 Ga–O", "bonds_made": "7 Ga–O"}, "atoms_within_3.5_Å_xyz": "H 0.00 0.00 0.00; O -0.79 -0.27 -0.52; O 1.39 0.66 0.85; Ga -0.73 0.69 -2.08; O -1.13 2.17 0.37; Ga -2.04 0.84 1.23; O 1.80 -1.63 -0.86; Ga 0.85 -2.39 0.50; O -1.36 -0.64 2.14; Ga 2.63 0.22 -0.50; Ga 0.68 2.48 0.80; O -0.89 -2.88 0.50; O 1.39 -1.81 2.20; O 0.02 2.31 -2.20; Ga 0.12 -0.87 3.22; O 0.09 -0.42 -3.36; O 2.49 0.26 -2.32; Ga 1.52 -1.48 -2.71", "H's_wavenumbers_cm⁻¹": [3325, 1138, 958], "trapped_electrons'_Kohn–Sham_level_eV": {"r²SCAN": -1.09, "HSE06": -1.8, "DD-PBE0": -2.87, "HISS": -2.47, "HSE06, relaxed": -1.83}, "formation_energy_eV": {"r²SCAN": 0.55, "HSE06": 0.36, "DD-PBE0": -0.1, "HISS": 0.12, "HSE06, relaxed": 0.34}, "of_which_the_images'_correction_in_r²SCAN_eV": 0.12, "relaxed_at_+1,_in_r²SCAN_at_the_lower_cutoff": {"over_the_form_given_at_+1_eV": 1.08, "film's_furthest_atom_from_its_first_place_Å": 1.4}}], "level_(+1/−1)_from_the_conduction_edge_eV": {"r²SCAN": 0.53, "HSE06": 0.33, "DD-PBE0": -0.13, "HISS": 0.02, "HSE06, relaxed": 0.3}, "that_level_with_each_form_at_−1_eV": {"searched as H⁻ on metal": {"r²SCAN": 0.74, "HSE06": 0.57, "DD-PBE0": 0.09, "HISS": 0.21, "HSE06, relaxed": 0.53}, "searched as a hydroxyl beside two trapped electrons": {"r²SCAN": 0.53, "HSE06": 0.33, "DD-PBE0": -0.13, "HISS": 0.02, "HSE06, relaxed": 0.3}}, "stable_charge_at_the_conduction_edge,_before_any_hop": {"r²SCAN": "+1", "HSE06": "+1", "DD-PBE0": "−1", "HISS": "+1", "HSE06, relaxed": "+1"}, "those_methods_agree_on_it": false, "notes": ["At charge +1, the film doesn't go back once the defect is undone, but in r²SCAN stays 0.21 eV over where it began.", "In the second form at −1, the film doesn't go back once the defect is undone, but in r²SCAN stays 0.84 eV over where it began."], "note_on_the_runs": "A run of rough relaxations has up to four, with the time of all and the steps of the longest.", "run_times": ["rough r²SCAN relaxations of a search, in our DFT code, 58 runs (180 to 181 atoms): 92 to 2,689 s each on 4 vCPUs (AMD EPYC, Intel Xeon).", "relaxations with a learned potential, and not DFT, 2 runs (181 atoms): 6 to 8 s each on one shared H100.", "r²SCAN relaxation and single point, in our DFT code, 7 runs (180 to 181 atoms): 192 to 771 s each on 8 vCPUs (AMD EPYC, Intel Xeon).", "single points in HSE06, DD-PBE0, HISS, with the search for lower states, in our DFT code, 4 runs (180 to 181 atoms): 42 to 52 s each on one H100.", "HSE06 relaxation and single point, in our DFT code, 4 runs (180 to 181 atoms): 23 to 40 s each on one H100.", "r²SCAN force constants by finite differences, in our DFT code, 3 runs (181 atoms): 272 to 1,140 s each on 8 vCPUs (AMD EPYC, Intel Xeon).", "the molecule H₂ in each method, in our DFT code (2 atoms): 52 s on one H200.", "single points in r²SCAN, HSE06, DD-PBE0, HISS, with the search for lower states, in our DFT code (180 atoms): 137 s on one H100.", "single points in HSE06, with the search for lower states, in our DFT code (180 atoms): 44 s on one H100."]}